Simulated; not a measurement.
{"formula": "HgCr2S4", "space_group": "Fd-3m", "property": "the electronic and static permittivities, Born charges and optical vibrations at Γ", "method": {"name": "the dielectric response, starting from the crystal as relaxed in r²SCAN+D3", "program": "our DFT code", "run_in": "r²SCAN+D3, with HSE06's ε∞", "as_run": ["Our DFT code calculated the vibrations at Γ and the Born charges in r²SCAN+D3, from the forces and the Berry phases with atoms moved, for the relaxed crystal, in its magnetic order. Perturbation theory here doesn't take that functional with spin, so the electronic permittivity is HSE06's, on the same structure. In our tests HSE06's electronic permittivity was 5% below the measured one in MnO, and 7 to 25% below PBEsol+U's in four oxides."], "by_quantity": ["birefringence: HSE06, on the structure from r²SCAN+D3, of the electrons alone, at long wavelengths; in size", "electronic permittivity: HSE06, on the structure from r²SCAN+D3", "refractive index: HSE06, on the structure from r²SCAN+D3, of the electrons alone, at long wavelengths"], "in_general": "Perturbation theory gives the electronic permittivity and, except in most magnets, the Born charges. Where it can't take the ground state's functional, another stands in. Harmonic vibrations give the ions' part. Against measurements, r²SCAN's electronic permittivity was typically 5% off (HSE06's 2%), at worst 31% high or 66% low, and the top frequency 3%. Across 120 crystals, r²SCAN's static permittivity was typically 4% off below 20, and 21% above. Our DFT code gives the electrons' response and force constants. A repeat uses VASP. Our own scripts take slopes where runs give only forces or Berry phases, impose symmetry and sum rules, find the modes, and apply Gonze and Lee's formulas."}, "notes": ["Our DFT code calculated the vibrations at Γ and the Born charges in r²SCAN+D3, from the forces and the Berry phases with atoms moved, for the relaxed crystal, in its magnetic order. Perturbation theory here doesn't take that functional with spin, so the electronic permittivity is HSE06's, on the same structure. In our tests HSE06's electronic permittivity was 5% below the measured one in MnO, and 7 to 25% below PBEsol+U's in four oxides."], "caution": "Some of these results are doubtful; see the notes after them.", "values": {"electronic_permittivity": "8.37 (in HSE06, on the structure from r²SCAN+D3)", "static_permittivity": 12.3, "refractive_index": "2.892 (in HSE06, on the structure from r²SCAN+D3)", "birefringence": "0 (in HSE06, on the structure from r²SCAN+D3)", "lowest_optical_vibration_at_Γ_in_cm⁻¹": "66 (in r²SCAN+D3)", "highest_vibration_at_Γ_without_the_longitudinal_shift_in_cm⁻¹": "392 (in r²SCAN+D3)", "highest_vibration_at_Γ_with_the_longitudinal_shift_in_cm⁻¹": 392}, "structure": {"origin_choice": 2, "cell": {"a": 10.236}, "sites": [["Hg", "8a", 0.125, 0.125, 0.125], ["Cr", "16d", 0.5, 0.5, 0.5], ["S", "32e", 0.2656, 0.2656, 0.2656]], "relaxed_in": "r²SCAN+D3", "starting_structure": "a calculated one from the Materials Project"}, "notes_on_the_results": {"notes": ["Electronic permittivity ε∞, with the ions held: 8.37. Well below the gap and above the vibrations, the mean gives a refractive index of 2.892.", "Born charges in e, as means over directions: Hg +2.63, Cr +2.25 (principal values +1.58, +1.58 and +3.60), S −1.79.", "Static permittivity, with the ions free and the cell held: 12.3. Of the 3.91 that the ions add to the mean, 1.70 comes from the vibration at 75 cm⁻¹ (kinetic energy 47% Hg, 28% S and 26% Cr), 1.62 from that at 326 cm⁻¹ (52% Cr and 48% S) and 0.37 from that at 367 cm⁻¹ (65% S and 35% Cr). The polar vibrations' mean frequency, weighted by what each adds and taken over inverse squares, is 109 cm⁻¹.", "Optical vibrations at Γ, without the longitudinal shift, in cm⁻¹: 66 (×3), 75* (×3), 131 (×3), 208 (×2), 239* (×3), 239 (×3), 257 (×2), 274 (×3), 302 (×2), 304 (×3), 308, 326* (×3), 340 (×3), 367* (×3), 386, 392. Those marked * are infrared-active. The lowest one's kinetic energy is 97% Hg, and the highest one's 100% S. With the field that a long polar wave brings, the polar vibrations reach 384 cm⁻¹ at most, so the highest frequency is still the 392 of one that isn't polar.", "For comparison, the crystal was relaxed again and calculated wholly in PBEsol, with a U of 2.8 eV on Cr, without dispersion forces. Its volume there is 0.1% larger. That gives a mean electronic permittivity of 11.28 and a static one of 14.5, with the lowest vibration at 65 cm⁻¹."], "on_the_method": {"caveats": ["D3's coefficients change steeply with this crystal's size, which may have given it a false cell, energy, modulus or magnetic order."]}}, "run_times": {"this_calculation": ["Our DFT code, r²SCAN+D3 finite-difference Γ-point phonons with their ground state (14 atoms, 5×5×5 k-mesh, spin-polarised): 50 s on 16 vCPUs (AMD EPYC).", "Our DFT code, r²SCAN+D3 single point with Berry-phase polarisation, 2 runs (14 atoms, 5×5×5 k-mesh, spin-polarised): 66 s to 2.3 min each on 4 vCPUs (Intel Xeon).", "Our DFT code, r²SCAN+D3 single point with Berry-phase polarisation, 3 runs (14 atoms, 5×5×5 k-mesh, spin-polarised): 55 s to 2.7 min each on 16 vCPUs, summing to 5.2 min.", "Our DFT code, HSE06 single point (14 atoms, 3×3×3 k-mesh, spin-polarised): 17 s on 16 vCPUs (AMD EPYC).", "Our DFT code, HSE06 DFPT permittivity and Born charges with their ground state (14 atoms, 3×3×3 k-mesh, 6×6×6 k-mesh for the field's response in a reduced basis, 2×2×2 k-mesh for the exact exchange in that response, spin-polarised): 5.9 min on 32 vCPUs (AMD EPYC).", "Our DFT code, PBEsol+U single point, 14 runs (14 atoms, spin-polarised): from 6 s (3×3×3 k-mesh, light settings) to 27 s (4×4×4 k-mesh) on 4 vCPUs (Intel Xeon), summing to 3.2 min.", "Our DFT code, PBEsol+U search for the lowest filling of the orbitals, 2 runs (14 atoms, 2×2×2 k-mesh, spin-polarised, light settings): 5 to 6 s each on 4 vCPUs (Intel Xeon).", "Our DFT code, PBEsol+U relaxation (14 atoms, 4×4×4 k-mesh, spin-polarised, 4 steps): 15 s on 4 vCPUs (Intel Xeon).", "Our DFT code, PBEsol+U single point with band energies, 2 runs (14 atoms, 5×5×5 k-mesh, spin-polarised): 11 s (bands at 2 k-points) and 21 s (bands at 33 k-points) on 4 vCPUs (Intel Xeon).", "Our DFT code, PBEsol+U DFPT Γ-point phonons, permittivity and Born charges with their ground state (14 atoms, 5×5×5 k-mesh, 10×10×10 k-mesh for the field's response in a reduced basis, spin-polarised): 6.2 min on 16 vCPUs (AMD EPYC).", "Our DFT code, PBEsol+U DFPT permittivity and Born charges with their ground state (14 atoms, 8×8×8 k-mesh, 12×12×12 k-mesh for the field's response in a reduced basis, spin-polarised): 2.8 min on 32 vCPUs (AMD EPYC).", "Together these used 8.4 vCPU-hours."]}}